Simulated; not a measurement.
{"formula": "C12H8Br2N2O2", "space_group": "P2_1/c", "property": "relaxed structure and formation energy", "method": {"name": "r²SCAN+rVV10", "program": "dft", "known_error": "On molecular and organic crystals with hydrogen in our tests, none with a Hubbard U, it put 14 formation energies 0.1 eV per atom below their measured enthalpies, and made volumes 5% too small, on average. Its competing phases and elements may have used any of our builds. Put on one zero, their energies agreed within 0.13 meV per atom in nine of ten, but about one magnetic run in fifty ended in another state."}, "notes": ["The hull is built from a list of measured and predicted phases of these elements, in the same method. Most of those were relaxed by a learned potential and then loosely by DFT, which in a few left the potential's cell as it was.", "The formation energy leaves out zero-point energy, which matters with so much hydrogen.", "The cohesive energy is relative to free atoms, and not to free molecules.", "An organic compound can lie far above the hull and still keep, since its bonds change only over high barriers.", "The groups are judged by their atoms' distances, and leave out bonds to metals.", "A label such as C1 counts that element's sites, in the structure's order.", "The formation energy is relative to graphite, H₂ molecules, O₂ molecules, N₂ molecules and solid Br₂.", "In a crystal of molecules, the gap in r²SCAN+rVV10 was typically 35 to 45% narrower than by G₀W₀ in our tests."], "structure": {"cell": {"a": 12.947, "b": 3.746, "c": 12.484, "beta": 103.96}, "sites": [["C", "4e", 0.1298, 0.1037, 0.3668], ["C", "4e", 0.1348, 0.0099, 0.4753], ["C", "4e", 0.2192, 0.0515, 0.3259], ["C", "4e", 0.2264, 0.6278, 0.0445], ["C", "4e", 0.3094, 0.6008, 0.8937], ["C", "4e", 0.315, 0.6891, 1.0029], ["H", "4e", 0.0585, 0.2194, 0.315], ["H", "4e", 0.2168, 0.1288, 0.2419], ["H", "4e", 0.2274, 0.6913, 0.1293], ["H", "4e", 0.3864, 0.6945, 0.5544], ["O", "4e", 0.0583, 0.2351, 0.1093], ["N", "4e", 0.0459, 0.075, 0.5233], ["Br", "4e", 0.4274, 0.7026, 0.8332]], "relaxed_in": "r²SCAN+rVV10", "before_relaxation": {"source": "a measured one from the Crystallography Open Database", "space_group": "P2_1/c", "cell": {"a": 12.881, "b": 3.809, "c": 12.763, "beta": 104.42}, "sites": [["C", "4e", 0.1294, 0.1015, 0.3677], ["C", "4e", 0.1351, 0.0052, 0.4742], ["C", "4e", 0.2175, 0.047, 0.3261], ["C", "4e", 0.2278, 0.6355, 0.0396], ["C", "4e", 0.3085, 0.6044, 0.8913], ["C", "4e", 0.3149, 0.6967, 0.9985], ["H", "4e", 0.0672, 0.2011, 0.3251], ["H", "4e", 0.2157, 0.1113, 0.2553], ["H", "4e", 0.231, 0.6886, 0.1115], ["H", "4e", 0.3769, 0.7025, 0.5412], ["O", "4e", 0.0607, 0.2408, 0.1069], ["N", "4e", 0.0461, 0.0697, 0.5229], ["Br", "4e", 0.4255, 0.7058, 0.8308]]}}, "values": {"formation_energy_eV_per_atom": 0.054, "energy_above_hull_meV_per_atom": 491, "cohesive_energy_eV_per_atom": 4.92, "band_gap_eV": 2.16, "gap_is_direct": true, "least_direct_gap_eV": 2.16, "density_g_per_cm3": 2.1, "volume_Å3_per_atom": 11.3, "magnetic_order": "none", "covalent_groups_of_non_metals_per_formula_unit": {"C12H8Br2N2O2": 1}, "dimensions_of_bonding": 0, "is_polar": false, "nearest_neighbours_Å": {"C–H": 1.08, "O–N": 1.26, "C–C": 1.39, "C–Br": 1.9}, "neighbours": {"C1, C3, C4 and C6": "1 H at 1.08 Å and 2 C at 1.39 Å (C–C–C 118 to 119°)", "C2": "2 C at 1.39 Å and 1 N at 1.44 Å", "C5": "2 C at 1.39 Å (122° apart) and 1 Br at 1.90 Å", "H1, H2, H3 and H4": "1 C at 1.08 Å", "O": "1 N at 1.26 Å", "N": "1 O at 1.26 Å, 1 N at 1.32 Å and 1 C at 1.44 Å", "Br": "1 C at 1.90 Å"}, "lowest_mixture_of_other_formulas": [{"formula": "NH4Br", "space_group": "P-43m", "share_of_atoms": 0.462, "formation_energy_eV_per_atom": -0.6, "structure_is_from": "the Materials Project"}, {"formula": "C", "share_of_atoms": 0.423}, {"formula": "CO2", "space_group": "Pa-3", "share_of_atoms": 0.115, "formation_energy_eV_per_atom": -1.384, "structure_is_from": "the Materials Project"}], "energy_above_that_mixture_meV_per_atom": 491}, "measured": ["Measured at 100 K: a = 12.881 Å, b = 3.809 Å, c = 12.763 Å and β = 104.42° (Journal of Organic Chemistry, 2005; COD 4020582). The relaxed volume is 3.1% smaller. In the measured cell, the relaxed fractional coordinates put every atom but H within 0.08 Å of its measured place, and every H within 0.25 Å. A measured place of H is often rough, above all where it was found with X-rays, which hardly see H and put it too near the atom that it is bonded to.", "Measured: volume 12.52 Å³/atom (290 K, diffraction)."], "notes_on_the_results": {"notes": ["DFT reaches this structure both by itself and after a learned potential has taken the relaxation's first steps. No distortion of lower symmetry was looked for, except any that an order of spins or orbitals brings, so the crystal may be unstable against one.", "The strongest bonds, judged by their lengths, form separate C₁₂H₈O₂N₂Br₂ groups, and the shortest contact between those is H–H at 2.18 Å. Between atoms other than H it is C–O at 3.07 Å.", "Another structure of this formula, a measured one (COD 2208827) in space group P2_1/c too, made of separate C₆H₄ONBr molecules, lies 124 meV per atom below the crystal. That structure has a formation energy of −0.070 eV per atom and 11.6 Å³ per atom, and is listed with 52 atoms in its primitive cell. On its own mesh of k-points, that structure's gap is 2.9 eV in r²SCAN+rVV10.", "No moments survive from a start with parallel spins.", "The band gap is direct, at the zone-boundary point k = (0.5, 0.5, −0.5). The valence bands are as high at the zone-boundary point k = (0.5, 0.5, 0), to within 0.01 eV. The conduction bands are as low at the zone-boundary point k = (0, 0.5, 0.5), to within 0.01 eV. Here k is in the reciprocal axes of the conventional cell."]}, "run_times": {"relaxation_and_ground_state": ["The learned potential PET-MAD, first guess at the structure, which DFT may not use (52 atoms): 22 s on 4 vCPUs (AMD EPYC).", "r²SCAN+rVV10 single point, 2 runs (52 atoms, 18 k-points, spin-polarised): 12 to 17 s each on 16 vCPUs (Intel Xeon).", "r²SCAN+rVV10 relaxation, 4 runs (52 atoms): from 18 s (12 k-points, 7 steps) to 37 s (18 k-points, 14 steps) on 16 vCPUs (Intel Xeon), summing to 1.8 min.", "r²SCAN+rVV10 single point with band energies, 2 runs (52 atoms, 18 k-points): 20 s (bands at 71 k-points) and 20 s (bands at 40 k-points) on 16 vCPUs (Intel Xeon).", "Together these used 48 vCPU-minutes."]}}